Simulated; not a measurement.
{"formula": "AgSnTeO6", "space_group": "C2/c", "property": "lattice thermal conductivity", "of": {"temperature_K": 300}, "method": {"name": "the phonons' Boltzmann equation with three-phonon, four-phonon and isotope scattering but none by spins, and wave-like tunnelling between branches, on forces from r²SCAN", "program": "The DFT code, phono3py 4.13 and FourPhonon 1.3, with our own scripts for the force constants", "known_error": "In our test of r²SCAN near 300 K on 44 crystals that are bonded in three dimensions, it lay typically 13% above single crystals' measured values and 50% above polycrystals', and one in ten was off by a factor of 2. None of those was a metal or a magnet, or held hydrogen."}, "notes": ["The crystal is taken as perfectly ordered, and any mixing of its elements on one kind of site, as in a solid solution, would usually lower the conductivity, and greatly if their masses differ widely.", "The conductivity is a mean over directions, for the perfect lattice as it is at 0 K, whether or not that survives to this temperature.", "The force constants were fitted to the forces in 40 randomly displaced supercells, with Born charges found by perturbation theory with PBEsol+U, on the crystal as relaxed in that, with a U of 5 eV on Ag.", "The forces are those of the antiferromagnetic state that was calculated, at 0 K. Heat that the spins carry is left out, and so is their scattering of phonons. That scattering would lower the lattice's part, above all where the spins are disordered. In our test at 300 K, MnF₂, MnO and MnTe, and NiO and Fe₂O₃ with a U, came out at 0.7 to 1.4 times their measured conductivities, but Cr₂O₃ at 3.4 times.", "The strongest bonds set the cubic forces' share, which says little of a loosely held atom.", "The carriers' medians are weighted by the heat that each mode carries, and that of the free path needn't be the product of the other two. These medians follow whichever modes still carry the heat, so more scattering can raise them.", "The carriers' speed along a direction is only its part that way, and the figures that name no direction are of the mean.", "Branches are counted from the lowest at each wavevector.", "The phonons' mesh has 350 wavevectors, and a listed mode's share of the heat is that of all its equivalent wavevectors together. The modes nearest Γ also stand for the longer waves that the mesh misses, so their shares, and those of the lowest frequencies, depend on the mesh.", "Tunnelling between branches is in the conductivity, and is left out of the shares of the heat and of the medians.", "An element's sites are numbered in the order in which the structure lists them.", "The heat capacity and the diffusivity too are the vibrations' alone.", "Wavevectors q are in the reciprocal axes of the conventional cell.", "The values leave out spin–orbit coupling.", "The remaining notes are on the crystal's structure and ground state.", "r²SCAN can choose the wrong magnetic order, or give one to a crystal that really has none."], "caution": "The crystal's structure or ground state is in some doubt; see the notes after the results.", "structure": {"cell": {"a": 5.2, "b": 9.409, "c": 9.543, "beta": 91.58}, "sites": [["Ag", "4a", 0, 0, 0], ["Sn", "4e", 0, 0.3049, 0.25], ["Te", "4e", 0, 0.6352, 0.25], ["O", "8f", 0.1466, 0.4796, 0.36], ["O", "8f", 0.1772, 0.2248, 0.8605], ["O", "8f", 0.1978, 0.149, 0.3668]], "relaxed_in": "r²SCAN", "starting_structure": "a calculated one from the Alexandria database"}, "values": {"conductivity_W_per_m_K": 7.2, "conductivity_by_axis_W_per_m_K": {"a": 9.6, "b": 8.2, "c": 3.8}, "isotopically_pure_conductivity_W_per_m_K": 7.3, "conductivity_in_100_nm_grains_W_per_m_K": 4.7, "conductivity_by_axis_within_one_100_nm_grain_W_per_m_K": {"a": 6.4, "b": 5.3, "c": 2.5}, "frequency_below_which_heat_is_carried_in_100_nm_grains_cm-1": {"50%": 71, "90%": 198}, "percent_of_heat_by_the_lowest_three_branches_in_100_nm_grains": 50, "lattice_thermal_diffusivity_mm2_per_s": 3.0, "isochoric_heat_capacity_MJ_per_m3_K": 2.4, "heat_carriers": {"median_free_path_nm": 42, "median_speed_km_per_s": 2.5, "median_lifetime_ps": 17, "percent_of_heat_capacity_that_carries_half_the_heat": 1.6}, "heat_carriers_along_the_best_direction": {"median_speed_km_per_s": 2.1, "median_lifetime_ps": 14, "percent_of_heat_capacity_that_carries_half_the_heat": 0.96}, "heat_carriers_along_the_worst_direction": {"median_speed_km_per_s": 1.3, "median_lifetime_ps": 20, "percent_of_heat_capacity_that_carries_half_the_heat": 0.69}, "frequency_below_which_heat_is_carried_cm-1": {"50%": 58, "90%": 152}, "percent_of_heat_by_frequency_cm-1": {"0 to 25": 5, "25 to 50": 32, "50 to 75": 30, "75 to 100": 11, "100 to 125": 8, "125 to 150": 4, "150 to 175": 2, "175 to 200": 1, "200 to 225": 1, "225 to 250": 1, "over 250": 5}, "percent_of_heat_by_branch": {"1": 21, "2": 24, "3": 17, "4": 8, "5": 5, "6": 2, "7 to 54": 23}, "modes_that_carry_the_most_heat": [{"branch": 3, "at": "q = (0, 1/5, 0)", "equivalent_wavevectors": 2, "frequency_cm-1": 40, "speed_km_per_s": 5.4, "lifetime_ps": 50, "percent_of_heat": 3.5}, {"branch": 3, "at": "q = (1/7, 0, 0)", "equivalent_wavevectors": 2, "frequency_cm-1": 55, "speed_km_per_s": 5.2, "lifetime_ps": 28, "percent_of_heat": 2.6}, {"branch": 3, "at": "q = (0, 1/5, 1/5)", "equivalent_wavevectors": 4, "frequency_cm-1": 44, "speed_km_per_s": 4.6, "lifetime_ps": 28, "percent_of_heat": 2.5}, {"branch": 2, "at": "q = (1/7, 0, 0)", "equivalent_wavevectors": 2, "frequency_cm-1": 26, "speed_km_per_s": 3.0, "lifetime_ps": 69, "percent_of_heat": 2.0}, {"branch": 2, "at": "q = (0, 1/5, 1/5)", "equivalent_wavevectors": 4, "frequency_cm-1": 28, "speed_km_per_s": 2.8, "lifetime_ps": 54, "percent_of_heat": 1.8}, {"branch": 2, "at": "q = (1/7, 1/5, 0)", "equivalent_wavevectors": 4, "frequency_cm-1": 32, "speed_km_per_s": 2.7, "lifetime_ps": 45, "percent_of_heat": 1.6}, {"branch": 2, "at": "q = (0, 1/5, 0)", "equivalent_wavevectors": 2, "frequency_cm-1": 21, "speed_km_per_s": 2.9, "lifetime_ps": 82, "percent_of_heat": 1.6}, {"branch": 3, "at": "q = (1/7, 0, −1/5)", "equivalent_wavevectors": 2, "frequency_cm-1": 56, "speed_km_per_s": 4.2, "lifetime_ps": 32, "percent_of_heat": 1.4}], "heat_capacity_weighted_anharmonic_linewidth_percent_of_frequency": 1.0, "cubic_forces_at_classical_thermal_displacements_percent_of_harmonic": 14, "four_phonon_percent_of_heat_carrying_phonons_scattering": 8, "tunnelling_percent_of_conductivity": 3}, "ground_state": {"method": "r²SCAN", "program": "dft", "energy_above_hull_meV_per_atom": 40, "magnetic_order": "antiferromagnetic"}, "notes_on_the_results": {"notes": ["The conductivity would be 10% higher without four-phonon scattering, and 1% lower in the relaxation-time approximation.", "Our own correction for the longest sound waves, which phono3py's mesh samples poorly, gives 12% of the conductivity.", "The grains' walls are taken to scatter every phonon. The conductivity in grains includes 0.19 W/(m K) of tunnelling, which was calculated again with the walls' scattering added to the modes' widths. The values by axis within one grain include tunnelling.", "By the fitted force constants, the lowest optical mode at Γ is 53 cm⁻¹, moving the atoms mostly along a, with 39% of its kinetic energy on Sn, 33% on Te and 28% on O (10% on O2); and the lowest mode of the waves that double the cell, at q = (0, 0, 1/2), is 32 cm⁻¹, with 31% of its kinetic energy on Sn, 30% on Te, 23% on O and 16% on Ag. Under 40 cm⁻¹ the fit can be off by tens of cm⁻¹, and can hide a weak instability. A mode can be low because its atoms are heavy, so these shares needn't show which atom is held most loosely.", "A separate calculation of its harmonic spectrum, by frozen waves, found no imaginary mode at its own wavevectors.", "The remaining notes are on the crystal's structure and ground state.", "The crystal's relaxation began in space group P-31c with 18 atoms in the primitive cell, and didn't keep that symmetry.", "Against the structure on which the magnetic orders were first compared, the lowest one's relaxation strains the crystal by up to 2.6% and shifts atoms by up to 0.35 Å.", "Without a U, the gap in r²SCAN of a compound with moments on an open d shell can be several times too narrow."]}, "run_times": {"this_property": ["Drawing of randomly displaced supercells: 3 s on 4 vCPUs (Intel Xeon).", "r²SCAN single point, 44 runs (spin-polarised): from 40 s (180 atoms, 2 k-points) to 4.5 min (180 atoms, 12 k-points) on 16 vCPUs (AMD EPYC), summing to 57 min.", "PBEsol+U single point, 4 runs (spin-polarised): from 19 s (36 atoms, 24 k-points) to 71 s (36 atoms, 96 k-points) on 16 vCPUs (AMD EPYC), summing to 2.5 min.", "PBEsol+U search for the lowest filling of the orbitals (36 atoms, 9 k-points, spin-polarised, light settings): 55 s on 4 vCPUs (AMD EPYC).", "PBEsol+U relaxation, 2 runs (36 atoms, spin-polarised): 1.7 min (80 k-points, 2 steps) and 1.8 min (45 k-points, 8 steps) on 16 vCPUs (AMD EPYC).", "PBEsol+U single point with band energies, 3 runs (18 atoms, 160 k-points, spin-polarised): from 37 s (bands at 68 k-points) to 91 s (bands at 291 k-points) on 16 vCPUs (AMD EPYC), summing to 3.0 min.", "PBEsol+U DFPT permittivity and Born charges with their ground state (18 atoms, 160 k-points, further k-points of its own for the field's response, spin-polarised): 4.4 min on 16 vCPUs (AMD EPYC).", "phono3py and FourPhonon, phonon Boltzmann transport with three-phonon scattering and randomly sampled four-phonon processes, after a fit of force constants to given forces (18 atoms, 350 three-phonon q-points): 4.1 min on 16 vCPUs (AMD EPYC).", "Together these used 20 vCPU-hours."]}}